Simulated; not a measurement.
{"material": "amorphous Si₉₄Sr₆ oxynitride with 39% N", "family": "silicate glasses and oxynitrides", "design": {"base": "Si", "second": "Sr", "second_percent": 6, "third": null, "third_percent": 0, "fourth": null, "fourth_percent": 0, "nitrogen": 39}, "nominal_atomic_percent": {"N": 24.13, "O": 37.75, "Si": 35.83, "Sr": 2.29}, "method": "The learned potential PET-MAD-S 1.6 cooled 6 melts of about 100 atoms (starting temperature 3900 to 4300 K) at 85 to 94 K/ps, with its pressure corrected to DFT's, to 45% of their starting temperature, and then to 300 K in a few ps. r²SCAN+rVV10 then relaxed each glass's atoms and volume at 0 K. Springs kept the hot anions from pairing. So fast a quench leaves more disorder than a real glass has, and the composition may really crystallise or unmix. VASP then calculated the cells in r²SCAN+rVV10 at one k-point, without spin. A cell counts as relaxed if no force is over 0.15 eV/Å. A learned potential proposes how the ions follow a strain or a field, and directions in which it slides are pinned. That can leave one cell's modulus a fifth too high. The moduli are Voigt's averages, an upper bound. Neighbours are counted within 1.32 times the cation's usual distance to its three nearest anions, and their means are over the cations. The mean bond length averages each kind of bond's median. The formation energy is from the elements' crystals and molecules, whose runs had their own cutoff and k-meshes, with no correction. The electrons' responses are plain r²SCAN's. The spectrum is of independent electrons on a finer mesh, with the empty bands raised by HSE06's shift. Tauc's line is fitted where α is 30,000 to 200,000 per cm, and no gap is given where it ends well below the cells' lowest transitions. The index is at 633 nm, from ε∞ in a finite field, with that spectrum's dispersion.", "check_against_measurements": {"summary": "Against measurements on dense films and bulk glasses of oxides and oxynitrides, this method's mean error, and its root-mean-square error in a change, were: density 1% low and 5% (45 cases); Young's modulus 18% low and 21% (29 cases); index 1% high and 3% (34 cases); dielectric constant κ 3% low and 37% (76 cases); Tauc gap 13% low and 23% (31 cases, and 1 with no value). Over amorphous materials of all sorts, they were 1% high and 2% for 50 bond lengths, and 1% high and 13% for 53 coordination numbers. No formation energy or thermal conductivity was compared.", "properties": {"density": {"bar": "met", "least_change_taken_as_resolved": "12%"}, "Young's modulus": {"bar": "missed, with an error in a change of 21% (23% among films), against a bar of 11% and 64% for predicting no change", "least_change_taken_as_resolved": "26%"}, "refractive index": {"bar": "missed, with an error in a change of 4.1% among films, against a bar of 3.5% and 19% for predicting no change", "least_change_taken_as_resolved": "7%"}, "dielectric constant κ": {"bar": "missed, with an error in a change of 37% (45% among films), against a bar of 15% and 90% for predicting no change", "least_change_taken_as_resolved": "57%"}, "Tauc gap": {"bar": "missed, with an error in a change of 23%, against a bar of 9% and 39% for predicting no change", "least_change_taken_as_resolved": "26%"}, "mean bond length": {"bar": "missed, with an error in a change of 2.7% among films, against a bar of 2% and 22% for predicting no change", "least_change_taken_as_resolved": "4%"}, "mean coordination number": {"bar": "missed, with an error in a change of 13% (15% among films), against a bar of 10% and 69% for predicting no change", "least_change_taken_as_resolved": "17%"}}}, "density_g_per_cm3": {"mean": 2.765, "standard_error": 0.071, "cells": 6}, "youngs_modulus_gpa": {"mean": 124.624, "standard_error": 10.345, "cells": 6}, "refractive_index": {"mean": 1.702, "standard_error": 0.025, "cells": 4}, "static_dielectric_constant": {"mean": 6.05, "standard_error": 0.355, "cells": 4}, "tauc_gap_ev": {"mean": 5.09, "standard_error": 0.223, "cells": 4}, "mean_coordination": {"mean": 4.18, "standard_error": 0.022, "cells": 6}, "mean_bond_length_angstrom": {"mean": 1.783, "standard_error": 0.007, "cells": 6}, "formation_energy_ev_per_atom": {"mean": -2.151, "standard_error": 0.013, "cells": 6}, "reuss_lower_bound_on_youngs_modulus_gpa": 113.914, "neighbours": {"N": {"Si": {"number": 2.806, "median_distance_angstrom": 1.732}, "Sr": {"number": 0.229, "median_distance_angstrom": 2.639}}, "O": {"Si": {"number": 1.996, "median_distance_angstrom": 1.633}, "Sr": {"number": 0.288, "median_distance_angstrom": 2.709}}, "Si": {"N": {"number": 1.888, "median_distance_angstrom": 1.732}, "O": {"number": 2.107, "median_distance_angstrom": 1.633}}, "Sr": {"N": {"number": 2.357, "median_distance_angstrom": 2.639}, "O": {"number": 4.643, "median_distance_angstrom": 2.709}}}, "spectrum": {"note": "Near and below the gap it includes the defect states that so fast a quench leaves.", "photon_energy_ev": [4.1, 4.6, 5.1, 5.6, 6.1, 6.6, 7.1, 7.6, 8.1], "epsilon_2": [0.003, 0.014, 0.036, 0.099, 0.234, 0.386, 0.715, 1.133, 1.378]}, "notes_on_the_results": {"remarks": ["HSE06's highest filled and lowest empty levels at Γ, which may be a defect's, lie 4.65, 4.23, 4.10, 4.82 eV apart in the cells. It puts the six levels on each side of the gap 0.95 eV further apart, on average, than r²SCAN does.", "Tauc's line is fitted to the cells' mean r²SCAN spectrum of independent electrons, raised by that much, where α is 30,000 to 200,000 cm⁻¹. α first reaches 10,000 cm⁻¹ at 5.45 eV and 100,000 cm⁻¹ at 6.95 eV.", "The cells' own indices are 1.647, 1.690, 1.702, 1.767, and those cells' mean density is 2.726 g/cm³."]}, "run_times": ["melt and quench on the learned potential PET-MAD-S 1.6 (with VASP's single points, to correct its pressure), 6 runs (99 to 100 atoms): 3,625 to 7,124 s each on 4 vCPUs (AMD EPYC, Intel Xeon).", "r²SCAN+rVV10 relaxation in VASP, 6 runs (99 to 100 atoms): 233 to 699 s each on 16 vCPUs (AMD EPYC).", "r²SCAN response to a field in VASP, 4 runs (99 to 100 atoms): 870 to 1,582 s each on 16 vCPUs (AMD EPYC).", "r²SCAN response to a field in VASP (again, by damped steps, as the Born charges had missed their sum rule) (100 atoms): 2,445 s on 16 vCPUs (AMD EPYC).", "r²SCAN+rVV10 force constants in VASP, 4 runs (99 to 100 atoms): 522 to 608 s each on 16 vCPUs (AMD EPYC, Intel Xeon).", "r²SCAN+rVV10 elastic constants in VASP, 6 runs (99 to 100 atoms): 668 to 1,102 s each on 16 vCPUs (AMD EPYC).", "HSE06 levels in VASP, 4 runs (99 to 100 atoms): 113 to 273 s each on 16 vCPUs (AMD EPYC).", "r²SCAN optical spectrum in VASP, 4 runs (99 to 100 atoms): 523 to 1,434 s each on 16 vCPUs (AMD EPYC)."]}